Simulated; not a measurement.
{"subject": "Segregation of H as an interstitial to the coincidence interface of Al-terminated θ-CuAl2(001) with two sheets of graphene", "series": ["Guests as interstitials at the coincidence interface of Al-terminated θ-CuAl2(001) with two sheets of graphene, in which the guest changes", "H as an interstitial at the interfaces of CuAl2 (θ phase), in which the other material or the faces that meet changes"], "method": "Plane-wave PAW r²SCAN+rVV10, at a cutoff of 510 eV, with no spin–orbit coupling, zero-point energy or entropy. The periodic cell has 170 sites and one guest for every 1.08 nm² of the interface, 8.5 Å from its images. Its size is fixed, and its second interface, whose atoms are held, is 13.3 Å away across the CuAl2. The learned potential PET-MAD proposed forms at the interface from 66 starts. r²SCAN+rVV10 relaxed 6 of those forms, mostly the likeliest to be lowest. The perfect crystal, in a cell of 96 sites, was searched likewise. Throughout, the perfect crystal included, the guest is an added atom. It may prefer another sort of site, which isn't compared here. A guest beside a vacancy wasn't tried, and a large one may lie lower there. Nor was it tried on the sites of the C or inside that, where it may lie lower. Relaxations ran to 0.015 eV/Å, looser than the program's default, on 5 k-points with a Gaussian smearing of 0.25 eV. Each energy is a single point on 27 k-points, at a smearing of 0.15 eV, with a search for lower electronic states, extrapolated to no smearing. In those the program solves a few k-points and interpolates to the rest, which isn't its default, and the search's trials take a coarser mesh. The other cells' meshes are about as dense. The other methods are such single points on r²SCAN+rVV10's lowest structures, scaled to their own volume of CuAl2: rev-vdW-DF2 (480 eV, lengths × 1.0121) and RPBE+D4 (480 eV, lengths × 0.9952). Neighbours are an element's atoms up to 1.25 times as far as its nearest. A Bader charge is left out where the program warned that the basins are ill-defined. A segregation energy is a form's energy less that of the guest's lowest form in the perfect crystal, so a negative one means that the interface binds it. Whether the guest would dissolve or precipitate isn't tested.", "known_errors": "In our tests on 6 cases at interfaces, twice the area moved the lowest segregation energy by 0.04 eV on average (8% of the mean size, and at most 0.11 eV), and the change in the work of separation by 0.07 eV on average (8% of the mean size, and at most 0.18 eV). Harder searches on other potentials found a form over 0.05 eV lower, in the bulk or at the interface, in none of 20 random cases, and on the faces in 4 of 20. None of those tests had a compound wire or SiO2. An added guest in a conducting compound has many forms. ", "lab_check": "Too few measurements could be compared to pass or fail our segregation energies at interfaces. Against the only one, a loosely measured enthalpy at Al's interface with Al₂O₃, r²SCAN bound the guest too weakly, by 57% of the measured size.", "clean_interface": {"method": "r²SCAN+rVV10", "surface_cells_of_wire_and_partner": [3, 20], "angle_between_their_shortest_lattice_vectors_deg": 15.0, "wire_strain_percent": 0, "partner_principal_strains_percent": [3.5, -0.4], "wire_thickness_A": 13.3, "partner_thickness_A": 6.5, "wire_atoms_in_a_full_layer": 18, "wire_atoms_added_at_the_interface": 0, "wires_outer_layers": [{"atoms": 12, "spacing_from_the_partners_first_layer_A": 3.49}, {"atoms": 6, "spacing_from_the_partners_first_layer_A": 4.45}], "pairs_across_the_interface": {"Al-C": {"shortest_A": 3.5}, "Cu-C": {"shortest_A": 4.48}}, "work_of_separation_J_m2": 0.35, "work_of_parting_one_layer_within_the_wire_J_m2": 2.4, "found_by": "learned potentials' searches over translations and the number of the wire's formula units, with the lowest forms relaxed in r²SCAN+rVV10. The orientation and termination were chosen, and the interface was kept sharp."}, "doubts": ["Some of these results are doubtful; see the notes after them."], "in_the_perfect_crystal": [{"form": "interstitial", "r²SCAN+rVV10": {"nearest_site_of_the_clean_cell_A": 1.35, "guest_to_neighbours_A": {"Al": [1.63, 1.63]}, "guest_Voronoi_volume_A3": 11.3, "largest_move_of_the_host_A": 0.28, "guest_Bader_charge_e": -0.94}}, {"form": "interstitial", "r²SCAN+rVV10": {"nearest_site_of_the_clean_cell_A": 1.54, "guest_to_neighbours_A": {"Cu": [1.65], "Al": [1.76, 1.8]}, "guest_Voronoi_volume_A3": 9.1, "largest_move_of_the_host_A": 0.22, "above_the_lowest_eV": 0.47}}], "at_the_interface": [{"form": "interstitial, 0.8 Å from the plane", "such_places_per_nm2": 1.86, "r²SCAN+rVV10": {"nearest_site_of_the_clean_cell_A": 1.61, "guest_to_neighbours_A": {"Al": [1.74, 1.74]}, "guest_Voronoi_volume_A3": 15.0, "largest_move_of_the_host_A": 0.2, "segregation_energy_eV": -0.54}}, {"form": "interstitial, 0.8 Å from the plane", "such_places_per_nm2": 1.86, "r²SCAN+rVV10": {"nearest_site_of_the_clean_cell_A": 1.58, "guest_to_neighbours_A": {"Al": [1.74, 1.75]}, "guest_Voronoi_volume_A3": 14.8, "largest_move_of_the_host_A": 0.16, "segregation_energy_eV": -0.51}}, {"form": "interstitial, 0.8 Å from the plane", "such_places_per_nm2": 0.93, "r²SCAN+rVV10": {"nearest_site_of_the_clean_cell_A": 1.59, "guest_to_neighbours_A": {"Al": [1.74, 1.75]}, "guest_Voronoi_volume_A3": 15.1, "largest_move_of_the_host_A": 0.15, "segregation_energy_eV": -0.5}}, {"form": "interstitial, 0.3 Å from the plane", "such_places_per_nm2": 0.93, "r²SCAN+rVV10": {"nearest_site_of_the_clean_cell_A": 1.72, "guest_to_neighbours_A": {"Al": [1.58]}, "guest_Voronoi_volume_A3": 15.6, "largest_move_of_the_host_A": 0.14, "guest_Bader_charge_e": -0.74, "segregation_energy_eV": -0.1}}, {"form": "interstitial, 0.3 Å from the plane", "such_places_per_nm2": 0.93, "r²SCAN+rVV10": {"nearest_site_of_the_clean_cell_A": 1.74, "guest_to_neighbours_A": {"Al": [1.58]}, "guest_Voronoi_volume_A3": 15.6, "largest_move_of_the_host_A": 0.16, "guest_Bader_charge_e": -0.74, "segregation_energy_eV": -0.1}}, {"form": "interstitial, 0.6 Å from the plane", "such_places_per_nm2": 1.86, "r²SCAN+rVV10": {"nearest_site_of_the_clean_cell_A": 1.99, "guest_to_neighbours_A": {"Al": [1.72, 1.87]}, "guest_Voronoi_volume_A3": 14.2, "largest_move_of_the_host_A": 0.27, "guest_Bader_charge_e": -0.85, "segregation_energy_eV": -0.07}}], "lowest_form": {"segregation_energy_eV": {"r²SCAN+rVV10": -0.54, "rev-vdW-DF2": -0.33, "RPBE+D4": -0.52}, "agreement": "The methods agree on the sign. In r²SCAN+rVV10, rev-vdW-DF2 and RPBE+D4 the interface binds the guest. They span 0.21 eV, or 39% of the largest."}, "cohesion": {"method": "The cell is parted between its two materials by 13 Å of vacuum, with a dipole correction, and relaxed. The change in the work of separation is the guest's energy on the faces less that in its lowest form at the interface (Rice and Wang's measure), so a positive one strengthens it and a negative one embrittles it. This is ideal brittle parting, with no plasticity, and it matters only as far as the guest gathers there. r²SCAN+rVV10 relaxed 6 of the potential's forms on the faces. The two materials stay joined at the cell's second interface.", "lab_check": "This sort missed its lab check, of the sign of a guest's effect on adhesion. With the guest in the lowest form that counted on either face, r²SCAN (in some cases r²SCAN+rVV10) had the right sign in 12 of 13 cases where it lowers a measured adhesion, and in 6 of 11 where it raises one (3 of 11 before we found values on oxides' faces unsound, and stopped counting them). With the guest kept on the wire's face those were 9 of 13 and 9 of 11. Most of the measurements are loose, and a bare face can be far more reactive than a real one.", "doubts": ["Some of these results are doubtful; see the notes after them."], "with_the_guest_on_the_face_of_the_wire": {"form": "added, 1.0 Å beyond the outermost plane of the face of CuAl2", "r²SCAN+rVV10": {"guest_to_neighbours_A": {"Al": [1.76, 1.76]}, "largest_move_of_the_host_A": 0.17, "change_in_work_function_eV": -0.11, "segregation_energy_eV": -0.49}, "change_in_work_of_separation_eV_per_guest": {"r²SCAN+rVV10": 0.05, "rev-vdW-DF2": 0.03, "RPBE+D4": 0.02}, "at_this_coverage": {"r²SCAN+rVV10": {"J_m2": 0.01, "percent_of_the_clean_work": 2.1}}, "agreement": "In r²SCAN+rVV10, rev-vdW-DF2 and RPBE+D4 the value is within 0.05 eV of zero."}, "with_the_guest_on_the_face_of_the_other_material": {"form": "added, 1.5 Å beyond the outermost plane of the face of C", "r²SCAN+rVV10": {"guest_to_neighbours_A": {"C": [1.12]}, "largest_move_of_the_host_A": 0.4, "guest_Bader_charge_e": 0.04, "change_in_work_function_eV": -0.06, "segregation_energy_eV": 0.98}, "change_in_work_of_separation_eV_per_guest": {"r²SCAN+rVV10": 1.52, "rev-vdW-DF2": 1.34, "RPBE+D4": 1.47}, "at_this_coverage": {"r²SCAN+rVV10": {"J_m2": 0.23, "percent_of_the_clean_work": 64.6}}, "agreement": "The methods agree on the sign. In r²SCAN+rVV10, rev-vdW-DF2 and RPBE+D4 it raises the work of this parting, which isn't the easiest. They span 0.18 eV, or 12% of the largest."}, "notes_on_the_results": {"doubts": ["In RPBE+D4, on the faces, the program questioned a state or an energy (dispersion_reference_change)."]}}, "structure": {"about": "The lowest form at the interface, relaxed in r²SCAN+rVV10, in Å, from the guest outwards. The interface is normal to z.", "cell": [[5.99, 5.99, 0.0], [-11.981, 5.99, 0.0], [-0.42, -0.42, 19.72]], "atoms": "H 0.00 0.00 0.00; Al -1.00 -0.98 -1.03; Al 0.98 1.01 -1.03; C -0.33 1.05 2.55; C 1.06 0.64 2.54; C -1.33 0.04 2.54; C -0.93 -1.35 2.53; C 1.47 -0.75 2.54; C 0.47 -1.76 2.53; Al 2.19 -2.18 -1.02; Al -2.22 2.22 -1.00; Al 0.93 -0.93 -3.19; Al -0.98 0.97 -3.17; Cu 0.01 -2.98 -1.91; Cu 2.98 -0.01 -1.91; Cu -3.02 0.04 -1.89; Cu -0.04 3.02 -1.89; C -0.73 2.44 2.55; C 2.07 1.64 2.54; C -2.72 0.45 2.54; C -1.93 -2.35 2.54; C 2.86 -1.16 2.55; C 0.87 -3.15 2.54; C 0.27 3.44 2.54; C 1.66 3.04 2.54; C -2.13 2.84 2.55; Al -2.08 -2.05 -3.27; Al 2.05 2.08 -3.28; C -3.13 1.84 2.54; C 3.46 1.24 2.53; Al -3.91 -2.08 -0.98; Al 3.92 2.07 -0.97; C -3.73 -0.56 2.55; C -3.32 -1.95 2.54; C 3.87 -0.15 2.54; C -1.53 -3.75 2.53; C 3.27 -2.55 2.55; C -0.13 -4.15 2.54; C 2.26 -3.55 2.55; Al 5.07 -0.93 -0.99; Cu -0.01 -2.97 -4.37; Cu 2.98 0.01 -4.37; Cu -0.03 3.01 -4.35; Cu -3.01 0.02 -4.35; Al -5.12 0.96 -0.98; Al 2.05 -3.93 -3.24; Al 3.93 -2.04 -3.25; Al -3.97 2.08 -3.24; Al -2.08 3.97 -3.23; C -2.53 4.23 2.54; C -4.52 2.24 2.54; C -5.12 -0.15 2.54; Al -0.98 -0.93 -5.58; Al 0.93 0.97 -5.58; Al 4.01 -4.01 -0.94; Al -4.05 4.05 -0.93; C 5.26 -0.56 2.55; C 0.11 -0.44 5.85; C -1.28 -0.04 5.86; C 1.11 0.57 5.87; Al 5.03 0.96 -3.22; Al -5.07 -0.93 -3.19; C 4.66 -2.95 2.55; C 2.67 -4.95 2.55; C 0.52 -1.83 5.87; C -5.52 1.24 2.54; C 0.71 1.96 5.88; C -1.69 1.35 5.87; Al 2.01 -2.00 -5.59; Al -2.05 2.04 -5.57; C -2.28 -1.04 5.89; C -0.69 2.36 5.93; C 2.50 0.16 5.92; C 5.66 -1.95 2.54; C 1.90 -2.24 5.86; C -3.92 4.64 2.54; C -0.49 -2.83 5.93; C -4.93 3.63 2.54; C -1.89 -2.43 5.87; C 2.91 -1.24 5.90; C -6.12 -1.16 2.54; C 6.26 0.45 2.55; C 1.71 2.96 5.85; C -3.08 1.76 5.85; C 3.51 1.17 5.87; Cu 5.97 -2.97 -1.99; C -3.68 -0.63 5.93; Al 6.90 0.91 -1.00; C -1.09 3.76 5.89; Al -6.95 -0.88 -0.98; C 3.10 2.56 5.85; Al 3.95 2.05 -5.59; Al -3.99 -2.01 -5.57; C -4.09 0.77 5.88; C 2.31 -3.63 5.85; C -0.08 -4.23 5.91; Cu -0.02 -2.96 -6.77; Cu -0.03 3.00 -6.76; Cu 2.97 0.03 -6.77; Cu -3.02 0.01 -6.76; C 4.30 -1.63 5.86; C -3.48 3.16 5.85; C -6.92 1.64 2.54; Al 5.01 -0.94 -5.61; C 1.31 -4.63 5.88; Al -0.98 5.04 -5.60; Al -5.05 0.98 -5.60; C -2.48 4.15 5.87; C 4.90 0.76 5.87; C -4.69 -1.64 5.87; Al 6.92 -0.93 -3.26; Al -6.95 0.96 -3.27; Al 3.94 -3.93 -5.62; C 5.30 -0.63 5.85; Al -3.97 3.98 -5.62; C -7.52 -0.75 2.54; Cu 5.97 -2.97 -4.41; C 3.70 -4.03 5.86; C 7.65 0.04 2.55; Al 0.93 -0.91 -7.97; Al -0.99 0.96 -7.96; C -5.48 1.16 5.87; C 4.70 -3.03 5.90; C -7.92 0.64 2.54; C -4.87 3.57 5.87; Al -2.07 -2.03 -7.95; Al 2.01 2.07 -7.96; C -6.08 -1.23 5.86; Cu 2.59 -0.34 8.17; Cu -0.53 2.52 8.18; C -2.88 5.55 5.93; C -5.88 2.56 5.92; C -6.48 0.16 5.85; Cu -0.41 -3.34 8.16; Cu -3.52 -0.47 8.18; C 6.69 -1.04 5.87; Al 6.93 0.99 -5.61; Al 2.03 -3.90 -7.96; Al 3.93 -2.00 -7.98; Al -2.08 3.96 -7.96; Al -3.96 2.06 -7.97; Cu 8.96 0.02 -1.98; Al 0.50 0.53 9.42; Al 5.03 0.99 -7.96; Al -5.08 -0.94 -7.95; Cu 5.97 -2.97 -6.79; Al -1.42 -1.35 9.42; Cu -0.01 -2.96 -9.17; Cu -0.05 3.00 -9.16; Cu 2.98 0.04 -9.18; Cu -3.04 0.00 -9.16; C 7.70 -0.03 5.91; C -7.87 0.57 5.87; Al 1.62 -2.41 9.42; Al -2.53 1.61 9.43; Cu 8.97 0.02 -4.41; Al 3.52 1.68 9.42; Cu 5.60 -3.35 8.17; Al 4.62 -1.31 9.42; Al -1.40 4.62 9.42; Al 6.92 -0.91 -7.98; Al -6.95 0.98 -7.98; Al -4.44 -2.48 9.43; Al -5.51 0.55 9.42; Al 3.52 -4.32 9.42; Al -4.37 3.58 9.42; Cu 8.97 0.03 -6.79; Cu 5.98 -2.96 -9.18; Al 6.53 0.59 9.41; Cu 8.58 -0.35 8.16; Cu 8.97 0.04 -9.18"}, "notes_on_the_results": {"doubts": ["In RPBE+D4, at the interface, the program questioned a state or an energy (dispersion_reference_change)."]}, "run_times": ["r²SCAN+rVV10 stresses of the perfect crystal, for its lattice, in the DFT code (6 atoms): 122 s on 16 vCPUs (AMD EPYC).", "relaxations with the learned potential PET-MAD, which propose the guest's sites, 4 runs (96 to 170 atoms): 79 to 656 s each on 16 vCPUs (AMD EPYC, Intel Xeon).", "r²SCAN+rVV10 relaxation, 23 runs (96 to 171 atoms): 73 to 4,781 s each on 8 vCPUs (AMD EPYC, AMD EPYC 9755, Intel Xeon).", "r²SCAN+rVV10 single point, with a search for lower electronic states, in the DFT code, 3 runs (96 to 97 atoms): 394 to 580 s each on 8 vCPUs (AMD EPYC, Intel Xeon).", "rev-vdW-DF2 stresses of the perfect crystal, for its lattice, in the DFT code (6 atoms): 88 s on 16 vCPUs (AMD EPYC).", "rev-vdW-DF2 single point, with a search for lower electronic states, in the DFT code, 2 runs (96 to 97 atoms): 466 to 1,102 s each on 8 vCPUs (AMD EPYC, Intel Xeon).", "RPBE+D4 stresses of the perfect crystal, for its lattice, in the DFT code (6 atoms): 64 s on 16 vCPUs (AMD EPYC).", "RPBE+D4 single point, with a search for lower electronic states, in the DFT code, 2 runs (96 to 97 atoms): 199 to 258 s each on 8 vCPUs (AMD EPYC).", "r²SCAN+rVV10 single point, with a search for lower electronic states, in the DFT code, 10 runs (170 to 171 atoms): 316 to 1,271 s each on 16 vCPUs (AMD EPYC, AMD EPYC 9755, Intel Xeon).", "rev-vdW-DF2 single point, with a search for lower electronic states, in the DFT code, 4 runs (170 to 171 atoms): 225 to 1,076 s each on 16 vCPUs (AMD EPYC, Intel Xeon).", "RPBE+D4 single point, with a search for lower electronic states, in the DFT code, 4 runs (170 to 171 atoms): 289 to 2,099 s each on 16 vCPUs (AMD EPYC, Intel Xeon).", "r²SCAN+rVV10 single point, with a search for lower electronic states, in the DFT code, in which at least one calculation stopped for want of memory (171 atoms): 1,941 s on 16 vCPUs (AMD EPYC).", "r²SCAN+rVV10 single point, with a search for lower electronic states, in the DFT code (171 atoms): 1,785 s on 32 vCPUs (Intel Xeon).", "rev-vdW-DF2 single point, with a search for lower electronic states, in the DFT code (171 atoms): 344 s on 32 vCPUs (AMD EPYC).", "RPBE+D4 single point, with a search for lower electronic states, in the DFT code (171 atoms): 595 s on 32 vCPUs (Intel Xeon)."]}